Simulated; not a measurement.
{"formula": "Fr4TiSe4", "space_group": "I-42m", "property": "spin–orbit splittings at the band edges", "method": {"name": "r²SCAN with spin–orbit coupling", "program": "dft", "known_error": "In our tests on 11 semiconductors with no atom heavier than tellurium, r²SCAN's split-off energies were typically 5% under the measured ones (in Carrier and Wei, arXiv:cond-mat/0403409), while its gaps are usually too narrow, and its spin splittings have had only one test against measurement (Sakano et al., arXiv:1205.3005)."}, "notes": ["The bands, and so the gap, were made self-consistent with spin–orbit coupling, with no atom moved.", "Coordinates of k are in the reciprocal axes of the conventional cell.", "The remaining notes are on the crystal's structure and ground state.", "Nearly all the compounds of Fr from which the hull is built are copies of like elements' compounds, so a missing competing phase is likelier than usual.", "The gap in r²SCAN+rVV10 is typically 20 to 30% too narrow, by our tests.", "With spin–orbit coupling a gap in r²SCAN+rVV10 is usually too narrow, so it needn't be nearer the real one than the gap without."], "values": {"r²SCAN_gap_without_the_coupling_eV": 2.43, "r²SCAN_gap_with_the_coupling_eV": 2.32, "valence_top_at": "near k = (0.02, 0.02, 1)", "conduction_bottom_at": "near k = (0.02, 0.02, 1)", "valence_split_off_energy_eV": 0.31, "valence_spin_splitting_meV": 6, "valence_spin_splitting_coefficient_α_eV_Å": 0.11, "conduction_spin_splitting_meV": 2, "conduction_spin_splitting_coefficient_α_eV_Å": 0.05}, "structure": {"cell": {"a": 7.26, "c": 14.431}, "sites": [["Fr", "8i", 0.1948, 0.1948, 0.3547], ["Ti", "2a", 0, 0, 0], ["Se", "8i", 0.1899, 0.1899, 0.0974]], "relaxed_in": "r²SCAN+rVV10", "starting_structure": "a guess, made by putting other elements into another crystal's structure, with its cell estimated from like compounds, by learned potentials and a fit to DFT's volumes"}, "ground_state": {"method": "r²SCAN+rVV10", "program": "dft", "energy_above_hull_meV_per_atom": 0, "magnetic_order": "none"}, "notes_on_the_results": {"notes": ["Without the coupling, the valence edge at the zone-boundary point k = (0, 0, 1) has three levels within 80 meV. With it, the second pair of levels there lies 30 meV lower than the first, and the third 337 meV lower. That fits one threefold level which the crystal field has split, with a split-off energy of 314 meV, though the levels' orbitals weren't examined.", "Without the coupling, the conduction edge isn't a threefold level that lies clear of the other bands, so it gets no split-off energy.", "Spins at the valence edge: the band's two branches lie 5.6 meV apart. The edge lies 0.025 Å⁻¹ from the zone-boundary point k = (0, 0, 1), where time reversal makes them meet, and 1.3 meV higher than the band there. Near that point they part by 2αk, with a linear coefficient α of 0.11 eV Å across [0 0 1] and next to nothing along it. The spins turn the opposite way to k as k goes round the point, in Dresselhaus's pattern. Their component along any one axis makes up at most 50% of their squared length, with each direction of k weighted by its splitting squared. Rashba's pattern makes up 0% of the spins' squared length, with the same weights.", "Spins at the conduction edge: the band's two branches lie 1.9 meV apart. The edge lies 0.018 Å⁻¹ from the zone-boundary point k = (0, 0, 1), where time reversal makes them meet, and under 1 meV lower than the band there. Near that point they part by 2αk, with a linear coefficient α of 0.05 eV Å across [0 0 1] and next to nothing along it. The spins turn the opposite way to k as k goes round the point, in Dresselhaus's pattern. Their component along any one axis makes up at most 50% of their squared length, with each direction of k weighted by its splitting squared. Rashba's pattern makes up 0% of the spins' squared length, with the same weights."]}, "run_times": {"this_property": ["r²SCAN single point, 2 runs (9 atoms): 26 s (32 k-points) and 50 s (5×5×5 k-mesh) on 4 vCPUs (Intel Xeon).", "r²SCAN single point with band energies, 3 runs (9 atoms, 32 k-points): from 45 s (bands at 12 k-points) to 81 s (bands at 41 k-points) on 4 vCPUs (Intel Xeon), summing to 3.0 min.", "r²SCAN+SOC single point with band energies (9 atoms, 32 k-points, with a search for the band edges over many further k-points): 3.5 min on 16 vCPUs (Intel Xeon).", "Together these used 73 vCPU-minutes."]}}